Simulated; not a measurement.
{"formula": "NiCoCr4S8", "space_group": "F-43m", "property": "effective masses", "method": {"name": "r²SCAN without spin–orbit coupling or phonons, as the bare bands' conductivity masses, averaged over each edge's carriers at 300 K", "program": "The DFT code and BoltzTraP2 26.3.1", "known_error": "We have no test on magnets or on bands as narrow as its electrons', whose masses depend strongly on the functional, and whose real carriers often hop as small polarons."}, "notes": ["The distance to the next band is the least at one k-point, among the states within 0.1 eV of the edge.", "The masses are averaged over magnetic domains.", "A density-of-states mass is that of one band with both spins which would hold as many carriers.", "The moments are held in their order, which a real crystal may have lost at 300 K. Another order, even of nearly the same energy, can halve or double a heavy mass.", "The remaining notes are on the crystal's structure and ground state.", "r²SCAN's large moments can open a gap in a chalcogenide or pnictide of Fe, Co or Ni that is really a metal, as FeSe is, though a real gap may also be over twice as wide.", "r²SCAN can choose the wrong magnetic order, or give one to a crystal that really has none."], "caution": "Some of these results are doubtful; see the notes after them.", "values": {"electron_mass_mₑ": 3.1, "electron_density_of_states_mass_mₑ": 2.3, "effective_density_of_conduction_states_at_300_K_per_cm3": 8.8e+19, "conduction_bottom_at": "Γ", "distance_to_the_next_conduction_band_of_its_spin_eV": 0.0, "distance_to_the_conduction_bottom_of_the_other_spin_eV": 0.71, "hole_mass_mₑ": 1.0, "hole_density_of_states_mass_mₑ": 1.6, "effective_density_of_valence_states_at_300_K_per_cm3": 4.9e+19, "valence_top_at": "Γ", "distance_to_the_next_valence_band_of_its_spin_eV": 0.0, "distance_to_the_valence_top_of_the_other_spin_eV": 0.03}, "structure": {"cell": {"a": 9.884}, "sites": [["Ni", "4a", 0, 0, 0], ["Co", "4c", 0.25, 0.25, 0.25], ["Cr", "16e", 0.6251, 0.6251, 0.6251], ["S", "16e", 0.3828, 0.3828, 0.3828], ["S", "16e", 0.8676, 0.8676, 0.8676]], "relaxed_in": "r²SCAN", "starting_structure": "a calculated one from the Materials Project"}, "ground_state": {"method": "r²SCAN", "program": "dft", "energy_above_hull_meV_per_atom": 2, "magnetic_order": "ferrimagnetic"}, "notes_on_the_results": {"notes": ["The gap of these bands, 0.29 eV, is well under HSE06's, 1.37, but HSE06 can overstate the gaps of such compounds, so either may be the nearer.", "The real crystal may be a metal, without these band edges.", "The remaining notes are on the crystal's structure and ground state.", "A distortion to a lower symmetry strains the crystal by up to 1.6% and shifts atoms by up to 0.08 Å, which is averaged out in the structure that is given."]}, "run_times": {"this_property": ["r²SCAN single point with band energies, 6 runs (14 atoms, 192 k-points, spin-polarised): from 23 s (bands at 46 k-points) to 84 s (bands at 320 k-points) on 16 vCPUs (AMD EPYC), summing to 6.2 min.", "BoltzTraP2, band interpolation and Boltzmann transport (14 atoms, 8 bands, 794 irreducible k-points): 37 s on 4 vCPUs (Intel Xeon).", "Together these used 1.7 vCPU-hours."]}}